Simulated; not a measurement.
{"formula": "Pd2Zn", "space_group": "P2/m", "property": "relaxed structure and formation energy", "method": {"name": "r²SCAN", "program": "dft", "known_error": "On alloys and other crystals with few anions or none in our tests, it missed measured formation enthalpies by 0.05 eV per atom and volumes by 1.5% on average. Its competing phases and elements may have used any of our builds. Put on one zero, their energies agreed within 0.13 meV per atom in nine of ten, but about one magnetic run in fifty ended in another state."}, "notes": ["A learned potential took the relaxation's first steps, and DFT finished it. No distortion of lower symmetry was looked for, except any that an order of spins or orbitals brings, so the crystal may be unstable against one.", "The hull is built from a list of measured and predicted phases of these elements, in the same method. Most of those were relaxed by a learned potential and then loosely by DFT, which in a few left the potential's cell as it was.", "In our tests the cohesive energies of 22 transition metals missed by 0.4 eV per atom on average, and a compound carries its elements' errors in proportion.", "The states at the Fermi level are averaged over about 0.1 eV.", "A label such as Pd1 counts that element's sites, in the structure's order.", "The formation energy is relative to fcc Pd (ferromagnetic in r²SCAN, unlike the real metal; the moments lower that metal by about 10 meV per Pd atom) and hcp Zn."], "structure": {"cell": {"a": 4.539, "b": 2.867, "c": 6.667, "beta": 98.83}, "sites": [["Pd", "1a", 0, 0, 0], ["Pd", "1e", 0.5, 0.5, 0], ["Pd", "2m", 0.2845, 0, 0.6456], ["Zn", "2n", 0.2068, 0.5, 0.3184]], "relaxed_in": "r²SCAN", "before_relaxation": {"source": "a calculated one from the Open Quantum Materials Database", "space_group": "P2/m", "cell": {"a": 4.604, "b": 2.89, "c": 6.755, "beta": 98.58}, "sites": [["Pd", "1a", 0, 0, 0], ["Pd", "1e", 0.5, 0.5, 0], ["Pd", "2m", 0.2833, 0, 0.6464], ["Zn", "2n", 0.2088, 0.5, 0.3186]]}}, "values": {"formation_energy_eV_per_atom": -0.453, "energy_above_hull_meV_per_atom": 27, "cohesive_energy_eV_per_atom": 3.68, "band_gap_eV": 0.0, "states_at_fermi_level_per_eV_per_atom": 0.36, "unenhanced_sommerfeld_coefficient_mJ_per_K2_per_mol_of_atoms": 0.84, "density_g_per_cm3": 10.78, "volume_Å3_per_atom": 14.29, "magnetic_order": "none", "dimensions_of_bonding": 3, "is_polar": false, "nearest_neighbours_Å": {"Pd–Zn": 2.59}, "neighbours": {"Pd1": "4 Zn at 2.61 Å and 8 Pd (4 at 2.68, 2 at 2.86 and 2 at 2.87 Å) [cuboctahedron]", "Pd2": "2 Zn at 2.67 Å and 10 Pd (4 at 2.68, 4 at 2.81 and 2 at 2.87 Å) [cuboctahedron]", "Pd3": "6 Zn (2 at 2.59, 2 at 2.69 and 2 at 2.70 Å) and 7 Pd at 2.81 to 2.98 Å", "Zn": "9 Pd at 2.59 to 2.70 Å and 2 Zn at 2.87 Å"}, "lowest_mixture_of_other_formulas": [{"formula": "Pd5Zn3", "space_group": "Pbam", "share_of_atoms": 0.8, "formation_energy_eV_per_atom": -0.512, "structure_is_by_analogy": true}, {"formula": "Pd5Zn", "space_group": "Cmmm", "share_of_atoms": 0.2, "formation_energy_eV_per_atom": -0.24, "structure_is_from": "OQMD"}], "energy_above_that_mixture_meV_per_atom": 4}, "notes_on_the_results": {"notes": ["The crystal lies 27 meV per atom above another structure of this formula, one from the Materials Project in space group Pnma. That structure has a formation energy of −0.480 eV per atom and 14.3 Å³ per atom, and is listed with 12 atoms in its primitive cell. On its own mesh of k-points, that structure's gap is zero in r²SCAN. The Materials Project or the COD lists a sample in that space group.", "No lower state came from starting with parallel or opposed spins."]}, "run_times": {"relaxation_and_ground_state": ["The learned potential PET-MAD, first guess at the structure, which DFT may not use (6 atoms): 11 s on 4 vCPUs (AMD EPYC).", "r²SCAN single point, 8 runs (6 atoms): from 10 s (360 k-points, light settings) to 28 s (360 k-points, spin-polarised, light settings) on 4 vCPUs (Intel Xeon), summing to 2.5 min.", "r²SCAN single point, 4 runs (12 atoms, spin-polarised, light settings): from 14 s (180 k-points) to 20 s (192 k-points) on 16 vCPUs (Intel Xeon), summing to 68 s.", "r²SCAN relaxation (6 atoms, 440 k-points, 5 steps): 5 s on 16 vCPUs (AMD EPYC).", "r²SCAN single point with band energies (6 atoms, 490 k-points, bands at 692 k-points): 18 s on 16 vCPUs (Intel Xeon).", "Together these used 35 vCPU-minutes."]}}